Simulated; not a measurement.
{"material": "amorphous Ta₀.₉Zr₀.₁O₂.₄₅ on GaP", "family": "amorphous insulators on silicon, germanium and other cubic channels", "design": {"channel": "GaP", "host": "Ta", "guest": "Zr", "share": 0.1, "nitrogen": 0}, "what": "band alignment of amorphous Ta₀.₉Zr₀.₁O₂.₄₅ and GaP(001), as the mean of 10 stacks", "method": "A stack is periodic, with two abrupt interfaces on GaP(001), and has no native oxide, interlayer, hydrogen or fixed charge. Both of the channel's faces end in Ga. The insulator has just enough extra anions to take the electrons of the faces' cut bonds. The insulator was melted and quenched between the faces by the learned potential PET-MAD, with every mass set to 25 u, under restraints that keep the channel whole, its back bonds free of anions, the anions apart and the film unpolarised. Then r²SCAN relaxed it for up to about eight steps at one k-point, with the channel's inner planes held, and lined up the two sides by the potentials at their atoms. The insulator's edges are medians over 6 cells of the glass alone, which PET-MAD quenched and r²SCAN relaxed. They are from PBE0 with 1/ε∞ of exact exchange, in one snapshot of PET-MAD's zero-point and 300 K vibrations. The channel's edges are HSE06's at r²SCAN's lattice, with the valence edge raised as spin–orbit coupling raises r²SCAN's. The code is our DFT code, but for the channel's lattice and spin–orbit shift and the glass's ε∞, which are VASP's. The optical permittivity is from r²SCAN in VASP.", "check_against_measurements": {"summary": "This method failed its check, against internal photoemission from one group on 12 channels and photoemission from seven groups on silicon. Between channels, a change in the insulator's conduction edge over the channel's valence edge was 0.68 eV off (root mean square), where 0.5 was allowed and predicting no change gives 0.70. A change of insulator was 0.69 eV off for electrons, against 0.64, and 0.87 for holes, against 0.92. Without silica, both were about twice as far off as predicting no change. Against internal photoemission, the conduction edges of insulators other than silica lay 0.5 eV too low on silicon, on average, and 0.5 eV too high on germanium. Barriers for holes were 0.7 eV too high on average, and Al₂O₃'s and HfO₂'s on silicon 0.9 to 2.3 eV too high. Nine of the alloy channels weren't compared, SiGe among them. The channel's gap, which the barrier for electrons subtracts, is unchecked, as are the density, the permittivity and the bonds.", "properties": {}}, "caveats": ["The potential feels no long-range field, and it sets where the ions near the interface end up, and so the interface's dipole. Melting eight pairs again in r²SCAN moved their mean barriers by up to 0.7 eV, and the standard errors leave that out.", "A stack has a gap if r²SCAN gives it over 0.3 eV at its one k-point. The others are averaged in, and the mean is unsound if they are the majority.", "By our own rule, a cell is partly crystallised if its cations' strongest Bragg peak is over half a perfect crystal's. Glassy ones have 0.15 to 0.4 of it, and some lie between.", "The hybrid's gaps of these glasses can miss those of real films by about 2 eV either way. Silica's is 9.9 eV against a measured 8.9 (Afanas'ev and Stesmans, 2000)."], "percent_of_stacks_with_a_gap": 100.0, "channel_gap_ev": 2.237, "values": {"electron_barrier_ev": 0.647, "hole_barrier_ev": 2.74, "insulator_gap_ev": 5.624, "density_g_cm3": 6.536, "optical_permittivity": 3.876}, "standard_errors_of_sampling": {"electron_barrier_ev": 0.111, "hole_barrier_ev": 0.109, "insulator_gap_ev": 0.084, "density_g_cm3": 0.036, "optical_permittivity": 0.032}, "standard_deviation_between_stacks_ev": 0.314, "with_the_glass_edges_from": {"r2scan": {"electron_barrier_ev": 0.011, "hole_barrier_ev": 1.789}, "hse06": {"electron_barrier_ev": 0.396, "hole_barrier_ev": 2.482}, "dielectric_dependent_pbe0_at_rest": {"electron_barrier_ev": 0.801, "hole_barrier_ev": 2.926}}, "partly_crystallised_but_counted_with_the_rest": {"stacks": "0 of 10", "cells_of_the_glass": "0 of 6"}, "definitions": "The barrier for holes is the channel's valence edge less the insulator's, and that for electrons is the insulator's conduction edge less the channel's. By our own rule, the glass's valence edge passes over one filled level for every 20 anions, which in oxides usually puts it 0.2 to 0.7 eV under the highest, and with nitrogen can put it further. Its conduction edge passes over up to as many empty levels that are spread over fewer than ten atoms.", "run_times": ["r²SCAN and HSE06 on the channel's crystal in our DFT code (8 atoms): 15 s on 16 vCPUs (AMD EPYC).", "melt, quench and vibrations of the glass with PET-MAD, 6 runs (100 atoms): 765 to 1,054 s each on 4 vCPUs (Intel Xeon).", "r²SCAN relaxation of the glass in our DFT code, 6 runs (100 atoms): 142 to 385 s each on 16 vCPUs (AMD EPYC, Intel Xeon).", "levels of the glass in our DFT code, once with HSE06 and twice with dielectric-dependent PBE0, 6 runs (100 atoms): 244 to 753 s each on 16 vCPUs (AMD EPYC, Intel Xeon).", "melt and quench of the insulator on the channel with PET-MAD, 10 runs (214 atoms): 816 to 1,119 s each on 16 vCPUs (AMD EPYC, Intel Xeon).", "r²SCAN relaxation of the stack in our DFT code, 10 runs (214 atoms): 151 to 403 s each on 16 vCPUs (AMD EPYC, Intel Xeon)."]}